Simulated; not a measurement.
{"formula": "BaGdZn3GaO7", "space_group": "P6_3mc", "property": "orbital make-up of the electronic states", "method": {"name": "r²SCAN, with Löwdin's projections of the states", "program": "our DFT code", "known_error": "In our tests on 61 crystals, our DFT code and VASP agreed within 0.05 eV on a centre and 1 point on a share nine times in ten, but another choice of orbitals often changes a share by 10 to 60% of itself, and typically moves a centre by 0.1 eV, or by 0.3 for an early metal's d and 0.7 for a metal's p."}, "notes": ["Our DFT code projects the states on free atoms' orbitals, made orthogonal by Löwdin's method, and our own script averages over energy, so counts and shares are approximate.", "A shell's centre is the mean energy of the middle 80% of its filled states, over all its element's atoms, and its marks are the means around their 10% and 90% points. Its count includes its share of the bonds, so a formally empty shell has one too.", "What a shell has below the lowest energy that is counted, as in the 2s bands of N, O and F, is left out, so its count can be short.", "In our tests against measurement (in arXiv:1505.05245 and arXiv:2007.11150), r²SCAN put the d states of Zn and Cd 1.6 to 3.2 eV too high.", "r²SCAN puts Gd's filled 4f states about 3 eV too high, and its empty ones too low.", "Energies are from the valence-band top, and states are counted down to −12 eV, or −17 for Ba 5p, Zn 3d and Ga 4s. A shell may have gaps between its marks, so its centre is a mean and needn't be a level. Weight in a distant band can pull a mark far out, and the centre too.", "The shares of the highest filled and the lowest empty state are means over any states that are degenerate with them. Those within 0.3 eV can differ, since a flatter band nearby can outweigh that state.", "The empty d shell of Ba is projected on for the shares, and not for the counts.", "The d shells of Ba and Gd are wide enough to take in part of the neighbours' states, so their weight in the filled states can be too high.", "These states are calculated without spin–orbit coupling, which would split Ba 5p and Gd 4f.", "The remaining notes are on the crystal's structure and ground state.", "The gap in r²SCAN is typically 20 to 30% too narrow, by our tests.", "r²SCAN can choose the wrong magnetic order, or give one to a crystal that really has none."], "caution": "Some of these results are doubtful; see the notes after them.", "values": {"filled_shells": {"Ba 5p": {"electrons_per_atom": 5.9, "centre_eV": -11.68, "lower_mark_eV": -11.7, "upper_mark_eV": -11.6}, "Gd 5d": {"electrons_per_atom": 1.2, "centre_eV": -2.85, "lower_mark_eV": -5.3, "upper_mark_eV": -1.1}, "Gd 4f": {"electrons_per_atom": 7.1, "centre_eV": -2.13, "lower_mark_eV": -2.5, "upper_mark_eV": -1.4}, "Zn 3d": {"electrons_per_atom": 9.9, "centre_eV": -4.46, "lower_mark_eV": -5.4, "upper_mark_eV": -1.9}, "Ga 4s": {"electrons_per_atom": 0.5, "centre_eV": -5.82, "lower_mark_eV": -6.5, "upper_mark_eV": -3.7}, "Ga 4p": {"electrons_per_atom": 0.8, "centre_eV": -3.81, "lower_mark_eV": -5.6, "upper_mark_eV": -1.9}, "O 2p": {"electrons_per_atom": 5.2, "centre_eV": -2.41, "lower_mark_eV": -5.2, "upper_mark_eV": -0.6}}, "shares_within_0.3_eV_of_the_valence_band_top_percent": {"O 2p": 76, "Zn 3d": 17, "Gd 4f": 4, "Gd 5d": 1, "the rest": 2}, "shares_within_0.3_eV_of_the_conduction_band_bottom_percent": {"O 2p": 9, "Ga 4s": 6, "Ga 4p": 1, "the rest": 83}, "shares_of_the_highest_filled_state_percent": {"O 2p": 76, "Zn 3d": 16, "Gd 4f": 5, "Ba 5d": 1, "the rest": 2}, "shares_of_the_lowest_empty_state_percent": {"Ga 4s": 6, "O 2p": 5, "Ga 4p": 1, "the rest": 88}, "other_spins_edge_below_the_valence_band_top_eV": 0.15, "other_spins_edge_above_the_conduction_band_bottom_eV": 0.06, "top_and_bottom_have_opposite_spins": false}, "structure": {"cell": {"a": 6.368, "c": 10.38}, "sites": [["Ba", "2b", "1/3", "2/3", 0], ["Gd", "2b", "1/3", "2/3", 0.3469], ["Zn", "6c", 0.1701, 0.8299, 0.6614], ["Ga", "2a", 0, 0, 0.4113], ["O", "2a", 0, 0, 0.2311], ["O", "6c", 0.1573, 0.8427, 0.4704], ["O", "6c", 0.4935, 0.5065, 0.2088]], "relaxed_in": "r²SCAN", "starting_structure": "a calculated one from the Open Quantum Materials Database"}, "ground_state": {"method": "r²SCAN", "program": "our DFT code", "energy_above_hull_meV_per_atom": 0, "magnetic_order": "ferromagnetic", "kind_of_order_is_decided_in_this_method": false}, "notes_on_the_results": {"notes": ["The highest energy at which Ba 5p holds most of the states is −11.54 eV, and the next band begins 5.00 eV above that.", "The rest of the states lies in shells that aren't named, such as most elements' outer s, or in no orbital, as between the atoms. At the conduction-band bottom it is so large that the named shells are a poor description. Most metals' empty p shells aren't projected on, so their neighbours' counts and shares take in part of that weight.", "The remaining notes are on the crystal's structure and ground state.", "The magnetic order is undecided, since the lowest states are too close to rank with confidence.", "The gap depends on the order: in r²SCAN and on the same k-points, another state, with opposed spins and no net moment, has a gap that is 0.06 eV wider."]}, "run_times": {"this_property": ["Our DFT code, r²SCAN single point with density of states, 2 runs (26 atoms, 75 k-points, 600-point k-mesh for the density of states, spin-polarised): 2.8 to 3.1 min each on 16 vCPUs.", "Of these, the runs added for the analysis of the shells used 50 vCPU-minutes.", "Of these, the runs added for the analysis of the band edges used 44 vCPU-minutes."]}}